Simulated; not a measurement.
{"formula": "Rb3AsCl6", "space_group": "P2_1/c", "property": "electric field gradients and quadrupole couplings", "method": {"name": "r²SCAN+rVV10", "program": "dft", "known_error": "In our tests on 74 crystals, 83 quadrupole couplings of various elements lay typically 10% from the measured ones, and within 25% four times in five, though small ones can be far off."}, "notes": ["The gradients are for atoms at rest. Vzz is the tensor's principal value of largest size. A coupling is the size of eQVzz/h, for the isotope's tabulated quadrupole moment Q (Stone, IAEA, INDC(NDS)-0833, 2021). A site's number counts its element's sites in the structure's order.", "The remaining notes are on the crystal's structure and ground state.", "The gap of a halide in r²SCAN+rVV10 is typically 25 to 35% too narrow, by our tests."], "caution": "The crystal's structure or ground state is in some doubt; see the notes after the results.", "values": {"sites": {"Rb1": {"Vzz_1e21_V_per_m2": 1.46, "asymmetry": 0.18, "isotope": "87Rb", "quadrupole_coupling_size_MHz": 4.72, "highest_NQR_line_MHz": 2.37}, "Rb2": {"Vzz_1e21_V_per_m2": -2.37, "asymmetry": 0.54, "isotope": "87Rb", "quadrupole_coupling_size_MHz": 7.64, "highest_NQR_line_MHz": 4.0}, "As": {"Vzz_1e21_V_per_m2": 0.81, "asymmetry": 0.24, "isotope": "75As", "quadrupole_coupling_size_MHz": 6.09, "highest_NQR_line_MHz": 3.07}, "Cl1": {"Vzz_1e21_V_per_m2": 13.1, "asymmetry": 0.08, "Vzz_axis": "towards a neighbouring As", "isotope": "35Cl", "quadrupole_coupling_size_MHz": 25.9, "highest_NQR_line_MHz": 13.0}, "Cl2": {"Vzz_1e21_V_per_m2": 12.9, "asymmetry": 0.06, "Vzz_axis": "towards a neighbouring As", "isotope": "35Cl", "quadrupole_coupling_size_MHz": 25.5, "highest_NQR_line_MHz": 12.8}, "Cl3": {"Vzz_1e21_V_per_m2": 13.3, "asymmetry": 0.13, "Vzz_axis": "towards a neighbouring As", "isotope": "35Cl", "quadrupole_coupling_size_MHz": 26.3, "highest_NQR_line_MHz": 13.2}}}, "structure": {"cell": {"a": 7.333, "b": 7.978, "c": 13.042, "beta": 124.62}, "sites": [["Rb", "2a", 0, 0, 0], ["Rb", "4e", 0.2828, 0.081, 0.7524], ["As", "2d", 0.5, 0, 0.5], ["Cl", "4e", 0.1734, 0.034, 0.2802], ["Cl", "4e", 0.2645, 0.6627, 0.0479], ["Cl", "4e", 0.4034, 0.2292, 0.0578]], "relaxed_in": "r²SCAN+rVV10", "starting_structure": "a calculated one from the Alexandria database"}, "ground_state": {"method": "r²SCAN+rVV10", "program": "dft", "energy_above_hull_meV_per_atom": 40, "magnetic_order": "none"}, "notes_on_the_results": {"notes": ["By Löwdin's projections, Cl1's p orbital along the axis of Vzz holds 1.68 electrons, and the two across it 1.95 each on average; Cl2's p orbital along the axis of Vzz holds 1.68 electrons, and the two across it 1.95 each on average; Cl3's p orbital along the axis of Vzz holds 1.68 electrons, and the two across it 1.95 each on average. These counts move charge from anions to cations, so they compare only between sites with like neighbours, and to about 0.03 electron. In our tests such counts followed large changes of a gradient, but not always those of about 10%.", "The remaining notes are on the crystal's structure and ground state.", "Learned potentials relaxed some other structures of this formula and put them higher, and DFT didn't calculate them, so one may still be lower."]}, "run_times": {"this_property": ["r²SCAN+rVV10 single point with electric field gradients (20 atoms, 72 k-points): 19 s on 16 vCPUs (Intel Xeon).", "r²SCAN+rVV10 single point (20 atoms, 72 k-points): 20 s on 16 vCPUs (Intel Xeon).", "Together these used 10 vCPU-minutes."]}}